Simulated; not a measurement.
{"formula": "Sr3Pt4Zn7", "space_group": "C2/m", "property": "plasma frequency and Fermi velocity", "method": {"name": "r²SCAN", "program": "The DFT code and BoltzTraP2 26.3.1", "known_error": "In our tests on 28 metals, its plasma frequencies missed the measured ones by 13% in the median and were mostly too high, most of all in the magnets Fe and FeSn, at 1.7 and 2.6 times the measured."}, "notes": ["BoltzTraP2 interpolated the bands from 1566 irreducible k-points. The sums over the Fermi surface are at 300 K, without spin–orbit coupling. The plasma frequency is Drude's, unscreened. All electrons are taken to have one mean free path λ, which isn't calculated. Correlations that make electrons heavier are left out."], "values": {"plasma_frequency_eV": 3.71, "rms_fermi_velocity_1e5_m_per_s": 4.95, "resistivity_times_mean_free_path_1e-16_ohm_m2": 19.5, "lowest_plasma_frequency_eV": 3.17, "highest_plasma_frequency_eV": 4.5, "resistivity_times_mean_free_path_along_best_axis_1e-16_ohm_m2": 14.0, "resistivity_times_mean_free_path_along_worst_axis_1e-16_ohm_m2": 26.2}, "structure": {"cell": {"a": 16.003, "b": 4.388, "c": 9.604, "beta": 125.7}, "sites": [["Sr", "2a", 0, 0, 0], ["Sr", "4i", 0.3058, 0, 0.3024], ["Pt", "4i", 0.1124, 0, 0.8246], ["Pt", "4i", 0.3357, 0, 0.7094], ["Zn", "2c", 0, 0, 0.5], ["Zn", "4i", 0.1495, 0, 0.4177], ["Zn", "4i", 0.3193, 0, 0.9754], ["Zn", "4i", 0.4992, 0, 0.7224]], "relaxed_in": "r²SCAN", "starting_structure": "a calculated one from the Alexandria database"}, "ground_state": {"method": "r²SCAN", "program": "dft", "energy_above_hull_meV_per_atom": 48, "magnetic_order": "none"}, "notes_on_the_results": {"notes": ["The plasma frequency is 4.50 eV along b, 3.32 at 6° from the normal to the bc plane and 3.17 at 6° from c, with a root mean square of 3.71. On their own k-mesh, these sums have 0.42 states per eV and atom at the Fermi level.", "The resistivity times λ is 14.0 × 10⁻¹⁶ Ω m² along b, 22.5 at 8° from the normal to the bc plane and 26.2 at 8° from c, with a harmonic mean of 19.5."]}, "run_times": {"this_property": ["r²SCAN single point with band energies, 8 runs (14 atoms, 160 k-points): from 14 s (bands at 85 k-points) to 45 s (bands at 783 k-points) on 16 vCPUs, summing to 4.2 min.", "BoltzTraP2, band interpolation and Boltzmann transport, 4 runs (14 atoms, 7 bands): from 3 s (85 irreducible k-points) to 13 s (1,566 irreducible k-points) on 4 vCPUs (Intel Xeon), summing to 25 s.", "Together these used 70 vCPU-minutes."]}}